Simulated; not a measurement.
{"formula": "Ni2MnO2(BO3)", "space_group": "Pbam", "property": "electric field gradients and quadrupole couplings", "method": {"name": "r²SCAN+U (U = 2.4 eV on Ni and 1.7 eV on Mn)", "program": "our DFT code", "known_error": "In our tests on 74 crystals, none a known magnet or with a U, 83 quadrupole couplings lay typically 10% from the measured ones, but small ones can be far off, and in four salts with nearly degenerate d orbitals Fe's Mössbauer splittings were mostly 1.6 to 3 times too large."}, "notes": ["The gradients are for atoms at rest. Vzz is the tensor's principal value of largest size. A coupling is the size of eQVzz/h, for the isotope's tabulated quadrupole moment Q (Stone, IAEA, INDC(NDS)-0833, 2021). A site's number counts its element's sites in the structure's order.", "The gradients are those of the magnetic state, whose order, uneven filling of the orbitals or slight distortion can give a site a gradient or an asymmetry that the structure's symmetry forbids. Where it makes a site's atoms differ, the largest is given. An NQR line leaves out the hyperfine field of that order, which would split it.", "The remaining notes are on the crystal's structure and ground state.", "In our tests on oxides, the gap in r²SCAN with a U missed measured ones by 0.5 eV on average, and was about as often too wide as too narrow.", "r²SCAN+U can choose the wrong magnetic order, or give one to a crystal that really has none."], "caution": "Some of these results are doubtful; see the notes after them.", "values": {"sites": {"Ni1": {"Vzz_1e21_V_per_m2": -0.9, "asymmetry": 0.01, "isotope": "61Ni", "quadrupole_coupling_size_MHz": 3.52, "highest_NQR_line_MHz": 1.76}, "Ni2": {"Vzz_1e21_V_per_m2": -1.56, "asymmetry": 0.09, "isotope": "61Ni", "quadrupole_coupling_size_MHz": 6.12, "highest_NQR_line_MHz": 3.06}, "Ni3": {"Vzz_1e21_V_per_m2": -3.65, "asymmetry": 0.08, "isotope": "61Ni", "quadrupole_coupling_size_MHz": 14.3, "highest_NQR_line_MHz": 7.15}, "Mn": {"Vzz_1e21_V_per_m2": -5.53, "asymmetry": 0.92, "isotope": "55Mn", "quadrupole_coupling_size_MHz": 44.1, "highest_NQR_line_MHz": 11.8}, "B": {"Vzz_1e21_V_per_m2": 2.75, "asymmetry": 0.02, "Vzz_axis": "along c", "isotope": "11B", "quadrupole_coupling_size_MHz": 2.7, "highest_NQR_line_MHz": 1.35}, "O1": {"Vzz_1e21_V_per_m2": -2.22, "asymmetry": 0.83, "isotope": "17O", "quadrupole_coupling_size_MHz": 1.38, "highest_NQR_line_MHz": 0.374}, "O2": {"Vzz_1e21_V_per_m2": -5.11, "asymmetry": 0.42, "isotope": "17O", "quadrupole_coupling_size_MHz": 3.16, "highest_NQR_line_MHz": 0.919}, "O3": {"Vzz_1e21_V_per_m2": 5.25, "asymmetry": 0.44, "isotope": "17O", "quadrupole_coupling_size_MHz": 3.25, "highest_NQR_line_MHz": 0.942}, "O4": {"Vzz_1e21_V_per_m2": 5.85, "asymmetry": 0.95, "isotope": "17O", "quadrupole_coupling_size_MHz": 3.62, "highest_NQR_line_MHz": 0.966}, "O5": {"Vzz_1e21_V_per_m2": -6.21, "asymmetry": 0.89, "isotope": "17O", "quadrupole_coupling_size_MHz": 3.84, "highest_NQR_line_MHz": 1.03}}}, "structure": {"cell": {"a": 9.125, "b": 12.58, "c": 2.946}, "sites": [["Ni", "2a", 0, 0, 0], ["Ni", "2d", 0, 0.5, 0.5], ["Ni", "4g", 0.004, 0.2805, 0], ["Mn", "4h", 0.2412, 0.1153, 0.5], ["B", "4h", 0.2208, 0.8612, 0.5], ["O", "4g", 0.1109, 0.1429, 0], ["O", "4g", 0.1179, 0.58, 0], ["O", "4h", 0.1269, 0.3605, 0.5], ["O", "4h", 0.1446, 0.7667, 0.5], ["O", "4h", 0.1463, 0.956, 0.5]], "relaxed_in": "r²SCAN+U (U = 2.4 eV on Ni and 1.7 eV on Mn)", "starting_structure": "a guess, made by putting other elements into another crystal's structure, and relaxing or resizing it with learned potentials"}, "ground_state": {"method": "r²SCAN+U", "program": "our DFT code", "energy_above_hull_meV_per_atom": 0, "magnetic_order": "antiferromagnetic"}, "notes_on_the_results": {"notes": ["Among the atoms of B, Vzz lies along 2 different directions.", "By Löwdin's projections, B's p orbital along the axis of Vzz holds 0.53 electrons, and the two across it 0.64 each on average. These counts move charge from anions to cations, so they compare only between sites with like neighbours, and to about 0.03 electron. In our tests an imbalance of under 0.2 electron followed the gradient poorly.", "The gradient at Ni1, Ni2 and Ni3 is less sure than the known error says. In our repeats of gradients over 0.3 × 10²¹ V/m² that passed our other checks, our DFT code's and VASP's sizes differed by over a quarter at 17 of 48 sites of Ni and 12 of 44 of Ir, against 4% of all others.", "Where the asymmetry is near 1, Vzz's sign and axis say little.", "The remaining notes are on the crystal's structure and ground state.", "In rougher runs, whose k-points may differ, another magnetic order lies only 1.7 meV per Ni or Mn atom above the one that is given, and has a gap in r²SCAN+U that is about 0.4 eV narrower.", "In its magnetic order, a distortion shifts atoms by up to 0.01 Å, which is averaged out in the structure that is given.", "The electrons with a U may settle in several states, and this is the lowest that a search found in this cell."]}, "run_times": {"this_property": ["Our DFT code, r²SCAN+U single point with electric field gradients (72 atoms, 60 k-points, spin-polarised): 5.5 min on 16 vCPUs (AMD EPYC).", "Our DFT code, r²SCAN+U single point (72 atoms, 60 k-points, spin-polarised): 7.9 min on 16 vCPUs (AMD EPYC).", "Together these used 3.6 vCPU-hours."]}}